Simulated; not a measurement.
{"material": "amorphous SiO₂/largely crystalline HfO₂ with an oxide layer of 75% Ge and 25% Gd", "family": "dipole layers between amorphous silica and largely crystalline hafnia", "design": {"dopant": "Gd", "codopant": "Ge", "share": 75}, "added_cations_1e14_per_cm2": {"Gd": 1.81, "Ge": 5.44}, "method": "Learned potentials made this structure. NEP89 quenched the two films, and PET-MAD relaxed them, and then, with every mass set to 25 u, melted the middle of the stack at 5000 K, held it at 3200 K for 4.5 ps, cooled it to 1400 K in 9 ps and then to 100 K, and relaxed it. r²SCAN in VASP at 420 eV (PAW, Γ point, dipole correction) then relaxed it for up to 12 steps, towards 0.12 eV/Å. Atoms tagged 0 stayed where the potentials put them, and those tagged 2 moved as one body. A threshold shift is the vacuum step of a blank, which is the same stack with a layer of HfO₂, less this stack's. The learned potential is poor for open 4f shells, so it melted Y in place of Gd, and only the DFT relaxation tells the two apart. There Gd is trivalent, with its 4f electrons held in the core, so their levels are left out of the gap. Our DFT code has no PAW file of Eu, Gd or Yb with 4f in the core, so VASP calculated these cells. The undoped ones are our DFT code's.", "check_against_measurements": "This method missed its check: for six elements, differences between mean shifts were 0.32 V off, where 0.25 was allowed and predicting no change gives 0.44. That supports a large change's direction, and not its size. The other quantities are unchecked. Measured with Gd alone, in other stacks: about −0.35 V from a cap of unknown dose, though +0.11 V without the gate's silicon overlayer (Caraveo-Frescas et al., Applied Physics Letters, 2012). No measured shift was compared for Ge.", "limits": "There is no silicon channel, gate metal or fixed charge, and the layer was put at the interface by hand. The potentials have no explicit long-range electrostatics. PET-MAD's energies favour large dipoles more than r²SCAN's do, so it probably exaggerates differences between layers. The slab's free faces can set its gap. The melt's height is fixed by an assumed volume for each oxide, which the added thickness mostly repeats.", "note": "This is one small glass. Its step scatters from glass to glass by 0.6 to 1.2 V, depending on the layer, so only the mean of many is a prediction. A state's shares are of its weight inside VASP's PAW spheres, and another division would give other shares.", "zero_of_the_shifts": "The blank only adds HfO₂ to HfO₂, which should shift nothing, yet its vacuum step lies 0.26 ± 0.05 V from that of the stack with no layer, for an unknown cause. So the zero of these shifts is unsure by about that much, and those from the blank were mostly more negative than the measured ones. This layer's mean shift is negative from the blank and positive from the stack with no layer, so the calculation doesn't show which way it moves a threshold.", "threshold_shift_of_all_cells_V": {"mean": -0.176, "standard_error": 0.08, "cells": 125, "mean_from_the_stack_with_no_layer": 0.092}, "r2SCAN": {"vacuum_step_hafnia_less_silica_eV": -0.747, "slab_gap_eV": 3.771, "highest_filled_state_shares": {"Si": 0.0, "O": 0.92, "Hf": 0.07, "Ge": 0.0, "Gd": 0.0}, "lowest_empty_state_shares": {"Si": 0.04, "O": 0.48, "Hf": 0.07, "Ge": 0.38, "Gd": 0.03}, "threshold_shift_V": -0.657, "largest_force_left_eV_per_angstrom": 0.11, "dopants": {"Gd": {"effective_coordination_number": 5.3, "oxygen_bond_angstrom": 2.238, "share_of_its_oxygens_on_Si": 0.18, "share_of_its_oxygens_on_Hf": 0.82}, "Ge": {"effective_coordination_number": 4.1, "oxygen_bond_angstrom": 1.77, "share_of_its_oxygens_on_Si": 0.27, "share_of_its_oxygens_on_Hf": 0.64}}, "Si_O_Si_bridges": 44, "oxygens_on_one_Si": 8, "O_O_bonds": 0}, "structure_from_the_learned_potentials": {"cell_angstrom": [10.5, 10.5, 29.0], "elements": "Si O Si O O Si Si O Si O O O O Si O Si O O O O Si O Si O O Si Si Si O O O O Si O O Si O O O Si O O O Si O Si O O O O O O O Si Si O O O O O O O Si Si Si O Si O O Si O O O Hf O O O Hf Hf O Hf O O O O O O O O O O Hf O O O Hf O O O Hf O O O O O Hf O O O Hf O Hf O Hf Hf O Hf O O O O O Hf Hf O Hf Hf O O O Hf O Hf Hf O O Hf O O O Hf O Hf Hf O Ge O O Ge O O Ge Ge O O O Ge O O Gd O Gd O O O O Ge", "tags": "00001100011011111111101000011110101011010100110101001100111000000000110012211121221212212221111111212211222122122122121112221111221221122122211111111111111111111111111", "positions_angstrom": [[4.75, 7.036, 8.669], [2.42, 5.132, 5.923], [0.911, 1.338, 6.188], [9.968, 1.146, 5.419], [8.098, 0.889, 12.231], [7.439, 5.754, 9.386], [4.015, 5.354, 6.3], [6.361, 6.863, 8.879], [9.177, 10.267, 5.852], [10.122, 8.303, 9.535], [9.111, 2.408, 14.688], [8.077, 5.046, 8.021], [6.618, 1.015, 14.923], [4.281, 0.675, 11.192], [6.439, 6.39, 12.763], [0.652, 7.216, 12.656], [3.448, 2.031, 11.55], [9.832, 7.966, 12.08], [7.084, 1.121, 9.748], [2.11, 8.786, 9.448], [1.874, 4.706, 9.411], [4.184, 5.686, 7.909], [2.97, 8.382, 10.752], [8.884, 2.545, 8.133], [4.571, 6.675, 5.512], [6.017, 2.934, 6.275], [1.333, 4.062, 6.516], [8.409, 3.909, 14.464], [2.019, 7.607, 11.816], [2.596, 9.676, 14.997], [3.499, 9.774, 11.406], [9.097, 10.41, 7.492], [0.795, 4.148, 12.021], [2.568, 8.235, 5.531], [4.634, 0.803, 9.61], [8.727, 3.839, 7.16], [10.416, 10.41, 13.726], [3.293, 4.408, 10.185], [7.56, 3.459, 6.071], [9.054, 8.03, 10.68], [10.188, 4.301, 6.523], [6.81, 4.778, 10.555], [1.618, 2.688, 5.682], [0.97, 7.788, 8.884], [1.467, 6.261, 9.13], [8.196, 0.384, 10.659], [4.386, 8.223, 7.608], [10.397, 2.844, 12.384], [6.209, 0.022, 7.527], [9.614, 0.787, 9.959], [0.701, 8.116, 7.349], [10.209, 9.089, 5.331], [0.748, 4.106, 10.4], [3.581, 3.675, 11.616], [6.171, 10.5, 5.897], [0.667, 1.459, 7.787], [8.487, 6.584, 10.279], [4.99, 4.142, 12.248], [4.147, 7.408, 10.146], [5.818, 1.536, 5.436], [7.659, 10.104, 5.321], [1.819, 3.884, 8.038], [4.148, 8.184, 5.986], [5.887, 1.155, 8.637], [1.2, 8.951, 6.045], [4.926, 4.071, 5.883], [9.696, 1.158, 8.377], [5.078, 9.391, 5.396], [2.33, 4.028, 12.59], [6.462, 4.87, 12.167], [1.77, 10.483, 6.057], [5.759, 2.565, 7.846], [1.392, 7.741, 20.06], [4.275, 2.477, 23.254], [0.274, 9.481, 21.666], [9.3, 2.918, 17.7], [4.264, 7.94, 19.598], [5.73, 9.413, 19.346], [6.941, 7.727, 22.151], [9.025, 4.392, 19.807], [4.277, 5.976, 23.253], [3.132, 0.728, 23.676], [9.602, 0.696, 19.618], [5.574, 7.726, 23.624], [8.001, 9.268, 10.654], [0.277, 5.979, 21.666], [5.525, 9.48, 21.668], [7.331, 3.864, 15.742], [0.322, 4.227, 23.621], [8.051, 2.477, 21.863], [8.053, 5.977, 21.861], [2.291, 4.325, 18.324], [7.051, 9.09, 13.452], [9.742, 8.076, 16.276], [4.38, 0.501, 18.951], [5.446, 6.202, 19.566], [3.766, 5.662, 18.549], [9.397, 7.93, 19.159], [8.381, 4.227, 23.674], [10.305, 6.152, 19.557], [5.522, 2.478, 21.667], [3.133, 7.728, 23.675], [4.214, 8.715, 17.192], [2.493, 1.252, 16.896], [0.272, 2.476, 21.663], [9.526, 2.476, 23.25], [3.13, 4.228, 23.679], [6.696, 6.046, 17.997], [5.572, 4.226, 23.623], [9.529, 9.476, 23.254], [6.663, 0.704, 20.052], [9.526, 5.976, 23.251], [0.325, 0.728, 23.623], [7.836, 4.326, 18.109], [1.69, 4.227, 22.15], [2.803, 9.478, 21.864], [0.51, 9.399, 15.481], [5.525, 5.977, 21.666], [6.722, 7.712, 20.1], [0.345, 5.623, 12.475], [1.201, 4.356, 20.023], [8.383, 0.729, 23.678], [4.277, 9.478, 23.253], [6.94, 0.727, 22.152], [6.45, 2.553, 17.692], [0.182, 9.508, 19.469], [8.037, 7.61, 17.289], [1.211, 6.142, 18.134], [2.8, 2.478, 21.865], [2.804, 5.976, 21.864], [5.519, 2.243, 19.509], [5.573, 0.729, 23.625], [1.689, 0.727, 22.149], [2.693, 7.679, 18.295], [6.38, 4.165, 19.824], [8.052, 9.478, 21.87], [1.692, 7.727, 22.15], [1.808, 0.454, 19.966], [8.383, 7.724, 23.677], [0.324, 7.729, 23.622], [6.939, 4.227, 22.15], [9.201, 5.774, 17.636], [0.396, 2.272, 16.566], [10.069, 2.585, 19.68], [9.483, 5.007, 14.746], [6.358, 7.587, 14.074], [7.151, 7.183, 15.527], [7.507, 4.003, 13.097], [6.227, 2.47, 15.916], [0.786, 7.599, 14.198], [1.26, 2.096, 14.626], [6.824, 0.295, 13.323], [3.603, 8.335, 15.605], [1.355, 9.175, 17.837], [5.362, 0.692, 12.42], [10.283, 0.429, 16.436], [2.737, 1.208, 18.651], [1.162, 2.394, 18.49], [3.601, 2.83, 19.016], [3.226, 1.319, 14.896], [2.476, 7.127, 16.205], [0.408, 6.077, 15.934], [4.631, 7.883, 14.271], [4.616, 2.795, 15.504], [6.989, 9.166, 17.875], [1.449, 4.103, 16.529], [10.339, 1.628, 13.649]]}, "structure_after_r2SCAN": {"cell_angstrom": [10.5, 10.5, 29.0], "elements": "Si O Si O O Si Si O Si O O O O Si O Si O O O O Si O Si O O Si Si Si O O O O Si O O Si O O O Si O O O Si O Si O O O O O O O Si Si O O O O O O O Si Si Si O Si O O Si O O O Hf O O O Hf Hf O Hf O O O O O O O O O O Hf O O O Hf O O O Hf O O O O O Hf O O O Hf O Hf O Hf Hf O Hf O O O O O Hf Hf O Hf Hf O O O Hf O Hf Hf O O Hf O O O Hf O Hf Hf O Ge O O Ge O O Ge Ge O O O Ge O O Gd O Gd O O O O Ge", "tags": "00001100011011111111101000011110101011010100110101001100111000000000110012211121221212212221111111212211222122122122121112221111221221122122211111111111111111111111111", "positions_angstrom": [[4.75, 7.036, 8.669], [2.42, 5.132, 5.923], [0.911, 1.338, 6.188], [9.968, 1.146, 5.419], [8.13, 0.776, 12.204], [7.39, 5.704, 9.372], [4.015, 5.354, 6.3], [6.361, 6.863, 8.879], [9.177, 10.267, 5.852], [10.059, 8.167, 9.477], [8.932, 2.284, 14.523], [8.077, 5.046, 8.021], [6.639, 0.781, 14.866], [4.266, 0.621, 11.152], [6.299, 6.267, 12.607], [0.584, 7.182, 12.606], [3.361, 1.914, 11.568], [9.784, 7.944, 12.018], [7.082, 1.112, 9.742], [2.058, 8.815, 9.486], [1.825, 4.708, 9.402], [4.184, 5.686, 7.909], [2.937, 8.348, 10.763], [8.884, 2.545, 8.133], [4.571, 6.675, 5.512], [6.017, 2.934, 6.275], [1.333, 4.062, 6.516], [8.207, 3.767, 14.299], [1.972, 7.555, 11.793], [2.447, 9.513, 14.872], [3.504, 9.72, 11.418], [9.097, 10.41, 7.492], [0.637, 4.094, 11.955], [2.568, 8.235, 5.531], [4.612, 0.792, 9.577], [8.727, 3.839, 7.16], [10.376, 10.31, 13.583], [3.209, 4.328, 10.179], [7.56, 3.459, 6.071], [8.99, 7.96, 10.634], [10.188, 4.301, 6.523], [6.678, 4.683, 10.435], [1.618, 2.688, 5.682], [0.97, 7.788, 8.884], [1.52, 6.277, 9.102], [8.194, 0.326, 10.61], [4.386, 8.223, 7.608], [10.188, 2.805, 12.213], [6.209, 0.022, 7.527], [9.621, 0.749, 9.945], [0.701, 8.116, 7.349], [10.209, 9.089, 5.331], [0.629, 4.156, 10.33], [3.449, 3.567, 11.596], [6.171, 10.5, 5.897], [0.667, 1.459, 7.787], [8.405, 6.497, 10.333], [4.858, 4.039, 12.19], [4.109, 7.39, 10.129], [5.818, 1.536, 5.436], [7.659, 10.104, 5.321], [1.819, 3.884, 8.038], [4.148, 8.184, 5.986], [5.887, 1.155, 8.637], [1.2, 8.951, 6.045], [4.926, 4.071, 5.883], [9.696, 1.158, 8.377], [5.078, 9.391, 5.396], [2.166, 3.887, 12.525], [6.321, 4.747, 12.043], [1.77, 10.483, 6.057], [5.759, 2.565, 7.846], [1.126, 7.624, 19.78], [3.977, 2.334, 22.954], [-0.024, 9.338, 21.366], [9.058, 2.828, 17.447], [3.992, 7.764, 19.42], [5.419, 9.262, 19.018], [6.643, 7.584, 21.851], [8.746, 4.242, 19.565], [3.979, 5.832, 22.953], [2.834, 0.584, 23.376], [9.349, 0.552, 19.339], [5.276, 7.582, 23.324], [7.967, 9.22, 10.544], [-0.021, 5.836, 21.366], [5.227, 9.336, 21.367], [7.097, 3.713, 15.538], [0.024, 4.084, 23.32], [7.753, 2.334, 21.562], [7.755, 5.834, 21.56], [2.039, 4.192, 18.082], [6.957, 8.932, 13.22], [9.498, 7.997, 16.11], [4.103, 0.384, 18.673], [5.194, 6.053, 19.301], [3.504, 5.526, 18.332], [9.152, 7.794, 18.918], [8.083, 4.084, 23.374], [10.031, 5.989, 19.291], [5.224, 2.335, 21.367], [2.835, 7.585, 23.375], [4.046, 8.584, 17.086], [2.223, 1.138, 16.596], [-0.026, 2.333, 21.363], [9.228, 2.333, 22.95], [2.832, 4.085, 23.378], [6.451, 5.905, 17.743], [5.274, 4.083, 23.323], [9.231, 9.333, 22.954], [6.35, 0.54, 19.764], [9.228, 5.833, 22.951], [0.027, 0.585, 23.323], [7.571, 4.199, 17.875], [1.392, 4.084, 21.85], [2.505, 9.335, 21.564], [0.348, 9.295, 15.452], [5.227, 5.834, 21.366], [6.449, 7.579, 19.795], [0.287, 5.585, 12.456], [0.911, 4.208, 19.752], [8.085, 0.586, 23.378], [3.979, 9.334, 22.952], [6.642, 0.584, 21.852], [6.228, 2.405, 17.487], [-0.084, 9.382, 19.194], [7.81, 7.493, 17.128], [0.971, 5.999, 17.912], [2.502, 2.335, 21.565], [2.506, 5.833, 21.564], [5.236, 2.095, 19.254], [5.275, 0.586, 23.325], [1.391, 0.583, 21.848], [2.469, 7.499, 18.108], [6.104, 4.026, 19.56], [7.754, 9.334, 21.57], [1.393, 7.584, 21.849], [1.535, 0.296, 19.665], [8.084, 7.581, 23.377], [0.026, 7.585, 23.322], [6.641, 4.084, 21.849], [8.959, 5.643, 17.427], [0.142, 2.187, 16.293], [9.8, 2.445, 19.39], [9.261, 4.884, 14.554], [6.223, 7.469, 13.902], [6.999, 7.036, 15.344], [7.356, 3.835, 12.91], [6.068, 2.252, 15.723], [0.676, 7.561, 14.142], [1.02, 2.074, 14.396], [6.801, 0.148, 13.246], [3.471, 8.195, 15.468], [1.12, 9.006, 17.539], [5.414, 0.671, 12.297], [10.039, 0.345, 16.273], [2.463, 1.088, 18.354], [0.907, 2.268, 18.223], [3.346, 2.704, 18.729], [2.956, 1.151, 14.546], [2.398, 6.93, 16.05], [0.188, 5.974, 15.736], [4.518, 7.848, 14.108], [4.482, 2.492, 15.178], [6.75, 9.057, 17.609], [1.228, 3.987, 16.298], [10.124, 1.508, 13.425]]}, "run_times": ["melt and quench of 2 cells with the learned potential PET-MAD, 64 runs (167 atoms): 2,115 to 6,260 s each on 4 vCPUs (AMD EPYC, Intel Xeon).", "r²SCAN relaxation in VASP, 127 runs (167 atoms): 898 to 16,058 s each on 16 vCPUs (AMD EPYC, Intel Xeon).", "HSE06 single point in VASP, 4 runs (167 atoms): 1,691 to 2,529 s each on 16 vCPUs (AMD EPYC).", "r²SCAN relaxation in VASP, with no result as it passed its time limit: 24,004 s on 16 vCPUs (AMD EPYC)."]}